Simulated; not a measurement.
{"property": "binding energies and charge levels of a defect pair", "host": "α-Al₂O₃", "formula": "Al2O3", "space_group": "R-3c", "defect": "Zn on a site of Al next to an interstitial H", "symbol": "Zn_Al–H_i", "method": "The defects' values and the gaps are calculated by DFT, and not measured. The main ones are the hybrid HSE06's, with PBE0's and r²SCAN's beside them where those were obtained. The program is the DFT code, a plane-wave PAW code, at 420 eV, with one mean-value k-point in each supercell. In every functional the cell is held at r²SCAN's lattice, and the host's sites and the distances between them are r²SCAN's. At each charge r²SCAN relaxed many starts in the small cell (sites, bonds made or broken, spins and random moves), and the best of those in the main cell. HSE06 then relaxed the best few at the charges that might be stable, with further starts where a carrier might settle on one atom. PBE0, whose gap is wider, relaxed HSE06's lowest states again. Charged cells have Kumagai and Oba's correction (Phys. Rev. B 89, 195205), by our own code, with the static permittivity. Band edges are the perfect crystal's in the same functional, a hybrid's from a coarse mesh plus r²SCAN's change to a fine one, and they aren't shifted to the measured gap. As a check of the size, r²SCAN's lowest structures were relaxed again in the large cell. There is no spin–orbit coupling, dispersion term or vibrational energy. Each run's spin is collinear and fixed. Open shells with no net spin were tried only on dangling bonds in a covalent crystal, or where some moments had turned over by themselves. Holes on separate anions were mostly tried only with parallel spins, so their net spin is undecided.", "known_error": "Against 60 measured levels of pairs, most of them in Si and none a deep one in an oxide, this method's HSE06 missed by 0.09 eV on average and by at most 0.42, so close levels or spins may be in the wrong order, and 14 of the 60 came out metastable or at or beyond a band's edge. Against 18 measured binding energies HSE06 missed by 0.21 eV on average and by at most 0.74, nearly always binding too strongly. Other functionals' values weren't checked against measurements. Levels in wide-gap oxides and nitrides are probably less sure, since they move with the share of exact exchange. The large cell moved about 95% of r²SCAN's levels and bindings by 0.09 eV or less, though it tends to move a layered host's further. Searching 61 defects again, with three times the random moves, found a lower state in HSE06 for 5 of them, by 0.2 to 0.5 eV, and at 7 of 183 stable charges.", "definitions": "The two parts are nearest neighbours of their kinds of site, and an interstitial lies beside its partner or on an atom beside it. A binding energy is the separate parts' energy less the pair's, so it's positive where they attract. At a fixed charge the parts share it in the cheapest way that their counted states allow, which may leave a hole (h⁺) or an electron (e⁻) to the crystal. At a given Fermi level each has its own stable charge, and electrons come and go at that level. A neutral defect is the lowest of its neutral state and its charged ones with their carriers given to the crystal, at the band's edge or self-trapped. Each charge has the lowest sites, shape and spin that were found for it, so a level may join states on unlike sites. Levels are thermodynamic. Stable charges, structures and unlabelled values are HSE06's. A level at or just beyond an edge is of a localised state, and may lie inside the real gap, above all where HSE06's is too narrow. Another functional's values are for the same charges, from its own valence band, and may lie outside its own gap. They're left out where no such state was obtained in it, or its lowest isn't counted. A state isn't counted if a carrier has over 30% of its weight spread on the far half of the atoms, so shallow, hydrogen-like levels are missing, and such a donor or acceptor shows as charged across the gap. Nor is one in which the host breaks down at an extreme charge, by joining its anions with more holes than the parts bring or by further atoms leaving their sites, though most that have a milder charge's shape do count, as do most pairs with v_O at +2. Such states weren't searched in full. A state's energy is its cell's less the perfect cell's, with its electrons exchanged at the valence band's top and no reservoir for its atoms. Its nearest atoms are in Å from its middle. An atom's moment is the spin in its share of the cell, which can be a neighbour's dangling bond's. A small v is a vacancy.", "notes_with_values_in_HSE06_unless_they_name_another_method": [], "band_gap_eV": {"HSE06": 8.11, "PBE0": 8.86, "r2SCAN": 7.14}, "binding_energies": {"at_fixed_charge": [{"reaction": "Zn_Al(+1) + H_i(+1) → Zn_Al–H_i(+2)", "binding_eV": {"HSE06": 0.24, "PBE0": 0.28, "r2SCAN": -0.27}}, {"reaction": "Zn_Al(0) + H_i(+1) → Zn_Al–H_i(+1)", "binding_eV": {"HSE06": 0.42, "PBE0": 0.44, "r2SCAN": 0.34, "r2SCAN_in_the_large_cell": 0.36}}, {"reaction": "Zn_Al(-1) + H_i(+1) → Zn_Al–H_i(0)", "binding_eV": {"HSE06": 0.89, "PBE0": 0.89, "r2SCAN": 0.92, "r2SCAN_in_the_large_cell": 0.92}}, {"reaction": "Zn_Al(-1) + H_i(-1) → Zn_Al–H_i(-2)", "binding_eV": {"HSE06": -0.2, "PBE0": -0.2, "r2SCAN": -0.18, "r2SCAN_in_the_large_cell": -0.18}}], "by_fermi_level_in_HSE06": [{"fermi_level": "the valence band's top", "reaction": "Zn_Al(+1) + H_i(+1) → Zn_Al–H_i(+2)", "binding_eV": {"HSE06": 0.24}}, {"fermi_level": "mid-gap", "reaction": "Zn_Al(-1) + H_i(+1) → Zn_Al–H_i(0)", "binding_eV": {"HSE06": 0.89}}, {"fermi_level": "the conduction band's bottom", "reaction": "Zn_Al(-1) + H_i(-1) → Zn_Al–H_i(-2)", "binding_eV": {"HSE06": -0.2}}], "between_neutral_defects_in_HSE06": {"binding_eV": {"HSE06": 5.94}, "with_their_carriers_in_the_crystal": []}}, "stable_charges_in_HSE06": [2, 1, 0, -2], "charge_transition_levels": [{"transition": "(+2/+1)", "above_valence_band_eV": {"HSE06": 0.37, "PBE0": 0.75, "r2SCAN": -0.37}, "below_conduction_band_in_HSE06_eV": 7.73}, {"transition": "(+1/0)", "above_valence_band_eV": {"HSE06": 0.55, "PBE0": 0.93, "r2SCAN": 0.19, "r2SCAN_in_the_large_cell": 0.2}, "below_conduction_band_in_HSE06_eV": 7.56}, {"transition": "(0/-2)", "above_valence_band_eV": {"HSE06": 6.03, "PBE0": 6.42, "r2SCAN": 5.19, "r2SCAN_in_the_large_cell": 5.19}, "below_conduction_band_in_HSE06_eV": 2.07}], "levels_of_metastable_charges_between": [{"transition": "(0/-1)", "above_valence_band_eV": {"HSE06": 6.81, "r2SCAN": 5.82}, "below_conduction_band_in_HSE06_eV": 1.3}, {"transition": "(-1/-2)", "above_valence_band_eV": {"HSE06": 5.26, "r2SCAN": 4.55}, "below_conduction_band_in_HSE06_eV": 2.85}], "parts_alone": {"Zn_Al": {"stable_charges_in_HSE06": [1, 0, -1], "charge_transition_levels": [{"transition": "(+1/0)", "above_valence_band_eV": {"HSE06": 0.56, "PBE0": 0.92, "r2SCAN": 0.24, "r2SCAN_in_the_large_cell": 0.25}, "below_conduction_band_in_HSE06_eV": 7.55}, {"transition": "(0/-1)", "above_valence_band_eV": {"HSE06": 1.02, "PBE0": 1.38, "r2SCAN": 0.76, "r2SCAN_in_the_large_cell": 0.77}, "below_conduction_band_in_HSE06_eV": 7.09}]}, "H_i": {"stable_charges_in_HSE06": [1, -1], "charge_transition_levels": [{"transition": "(+1/-1)", "above_valence_band_eV": {"HSE06": 5.49, "PBE0": 5.87, "r2SCAN": 4.64, "r2SCAN_in_the_large_cell": 4.64}, "below_conduction_band_in_HSE06_eV": 2.62}], "levels_of_metastable_charges_between": [{"transition": "(+1/0)", "above_valence_band_eV": {"HSE06": 6.06, "PBE0": 6.45, "r2SCAN": 5.1, "r2SCAN_in_the_large_cell": 5.1}, "below_conduction_band_in_HSE06_eV": 2.04}, {"transition": "(0/-1)", "above_valence_band_eV": {"HSE06": 4.91, "PBE0": 5.3, "r2SCAN": 4.18, "r2SCAN_in_the_large_cell": 4.17}, "below_conduction_band_in_HSE06_eV": 3.19}]}}, "states": [{"method": "HSE06", "charge": 2, "stable_for_fermi_levels_eV": [0.0, 0.37], "net_spin_μB": 2, "structure": "One H lies between the sites, with 1 O at 0.98 Å. One Zn lies between the sites, with 6 O at 1.86 to 2.38 Å and 1 H at 2.28 Å. A 6-fold site of Al is empty, 1.45 Å from the H and 1.24 Å from the Zn. Those two atoms are 2.28 Å apart. Its largest moments, in μB, are 0.80 on O and 0.76 on O.", "energy_eV": {"HSE06": -2793.093}, "of_which_Kumagai_Oba_correction_eV": 0.713, "nearest_atoms": ["H 0.81 -0.39 0.79", "Zn -0.42 0.21 -1.02", "O 1.09 0.14 1.57", "O 0.45 -1.40 -0.56", "O -2.24 0.28 -0.60", "O 0.61 1.72 -0.62", "O -1.22 1.50 1.71", "O -1.15 -1.22 1.74", "Al 2.06 -1.26 2.47", "O -1.12 1.62 -2.73", "Al 2.01 1.61 0.67", "O -1.27 -1.16 -2.72", "O 1.22 0.09 -2.73", "O 2.70 0.30 -0.60", "O 1.27 -2.68 1.57", "Al -0.38 0.17 2.95", "Al -0.36 -2.64 0.68"], "next_state_found": {"method": "HSE06", "higher_by_eV": {"HSE06": 0.37}, "net_spin_μB": 2, "structure": "One H lies between the sites, with 1 O at 0.98 Å. One Zn lies 0.49 Å from a 6-fold site of Al, with 4 O at 1.87 to 2.17 Å and 1 H at 2.05 Å. Those two atoms are 2.05 Å apart. Its largest moments, in μB, are 0.69 on O and 0.67 on O."}}, {"method": "HSE06", "charge": 1, "stable_for_fermi_levels_eV": [0.37, 0.55], "net_spin_μB": 1, "structure": "One H lies between the sites, with 1 O at 0.99 Å. One Zn lies 0.50 Å from a 6-fold site of Al, with 4 O at 1.83 to 2.23 Å and 1 H at 2.03 Å. Those two atoms are 2.03 Å apart. Its largest moments, in μB, are 0.72 on O.", "energy_eV": {"HSE06": -2792.719}, "of_which_Kumagai_Oba_correction_eV": 0.208, "nearest_atoms": ["H 0.78 -0.41 0.52", "Zn -0.78 0.41 -0.52", "O 0.90 0.20 1.28", "O 0.13 -1.27 -0.82", "O -2.56 0.38 -0.91", "O 0.36 1.82 -0.93", "Al 1.78 -1.17 2.24", "O -1.43 1.48 1.32", "O 2.43 0.40 -0.88", "O 0.98 -2.58 1.30", "Al 1.75 1.72 0.39", "O -1.44 -1.14 1.46", "Al 1.74 -1.10 -1.76", "Al -0.65 -2.55 0.40"], "next_state_found": {"method": "HSE06", "higher_by_eV": {"HSE06": 0.03}, "net_spin_μB": 1, "structure": "One H lies between the sites, with 1 O at 0.98 Å. One Zn lies between the sites, with 3 O at 1.84 to 1.87 Å and 1 H at 2.20 Å. A 6-fold site of Al is empty, 1.49 Å from the H and 1.09 Å from the Zn. Those two atoms are 2.20 Å apart. Its largest moments, in μB, are 0.79 on O."}}, {"method": "HSE06", "charge": 0, "stable_for_fermi_levels_eV": [0.55, 6.03], "net_spin_μB": 0, "structure": "One H lies between the sites, with 1 O at 0.99 Å. One Zn lies 0.35 Å from a 6-fold site of Al, with 6 O at 1.85 to 2.40 Å and 1 H at 2.01 Å. Those two atoms are 2.01 Å apart.", "energy_eV": {"HSE06": -2792.169}, "of_which_Kumagai_Oba_correction_eV": 0, "nearest_atoms": ["H 0.83 -0.38 0.43", "Zn -0.83 0.38 -0.43", "O 0.93 0.23 1.20", "O 0.13 -1.25 -0.92", "O -2.58 0.43 -1.01", "O 0.33 1.80 -0.99", "Al 1.77 -1.15 2.17", "O -1.45 1.57 1.26", "O 2.42 0.41 -0.96", "O -1.43 -1.01 1.28", "Al 1.73 1.74 0.31", "O 0.97 -2.56 1.23", "Al 1.72 -1.08 -1.83", "Al -0.70 -2.43 0.40"], "next_state_found": {"method": "HSE06", "higher_by_eV": {"HSE06": 0.09}, "net_spin_μB": 0, "structure": "One H lies between the sites, with 1 O at 0.98 Å. One Zn lies on a 6-fold site of Al, with 6 O at 1.90 to 2.40 Å. Those two atoms are 3.21 Å apart."}}, {"method": "HSE06", "charge": -1, "stable_for_fermi_levels_eV": null, "net_spin_μB": 1, "structure": "One Zn lies on a 6-fold site of Al, with 1 H at 1.77 Å and 6 O at 1.99 to 2.15 Å. One H lies between the sites, with 1 Zn at 1.77 Å, 1 Al at 1.95 Å and 6 O at 2.04 to 2.11 Å. Those two atoms are 1.77 Å apart. Its largest moments, in μB, are 0.63 on H.", "energy_eV": {"HSE06": -2785.362}, "of_which_Kumagai_Oba_correction_eV": 0.126}, {"method": "HSE06", "charge": -2, "stable_for_fermi_levels_eV": [6.03, 8.11], "net_spin_μB": 0, "structure": "One Zn lies 0.33 Å from a 6-fold site of Al, with 1 H at 1.65 Å and 6 O at 1.99 to 2.29 Å. One H lies between the sites, with 1 Al at 1.60 Å and 1 Zn at 1.65 Å. Those two atoms are 1.65 Å apart.", "energy_eV": {"HSE06": -2780.101}, "of_which_Kumagai_Oba_correction_eV": 0.56, "nearest_atoms": ["Zn 0.00 0.00 -0.82", "H 0.00 0.00 0.82", "Al 0.00 0.00 2.42", "O 1.92 -0.12 -0.32", "O -1.06 -1.60 -0.32", "O -0.86 1.72 -0.32", "O 1.00 1.52 1.92", "O 0.82 -1.63 1.92", "O -1.82 0.11 1.92", "O 0.77 -1.31 -2.54", "O -1.52 -0.01 -2.54", "O 0.75 1.32 -2.54"], "next_state_found": {"method": "HSE06", "higher_by_eV": {"HSE06": 0.1}, "net_spin_μB": 0, "structure": "One H lies between the sites, with 2 Al at 1.64 to 1.65 Å. One Zn lies on a 6-fold site of Al, with 6 O at 1.95 to 2.19 Å. Those two atoms are 2.72 Å apart."}}], "search": {"charges_tried": [-4, -3, -2, -1, 0, 1, 2], "r2SCAN_relaxations_in_the_small_cell": 458, "r2SCAN_relaxations_in_the_main_cell": 54, "HSE06_relaxations": 27}, "host_crystal": {"lattice": "relaxed in r²SCAN", "primitive_cell_Å": ["-4.7587 0.0000 0.0000", "2.3794 -4.1212 0.0000", "-2.3794 1.3737 4.3315"], "atoms_Å": ["Al -4.7587 0.0000 1.9243", "Al 0.0000 -2.7474 2.4072", "Al -2.3794 -1.3737 0.2415", "Al -2.3794 -1.3737 4.0901", "O -3.3008 0.0000 3.2487", "O -1.4579 -2.7474 1.0829", "O -3.1083 -2.8586 3.2487", "O -1.6504 0.1112 1.0829", "O -0.7289 -1.2626 3.2487", "O -4.0298 -1.4849 1.0829"], "static_permittivity_in_r2SCAN_xx_yy_zz": [9.3, 9.3, 11.3], "supercells": {"small": {"atoms": 80, "nearest_image_Å": 9.5}, "main": {"atoms": 190, "nearest_image_Å": 12.7, "matrix": [[-2, -3, -1], [0, 2, -1], [3, 0, -1]], "k_point": [0.23, -0.23, -0.25]}, "large": {"atoms": 380, "nearest_image_Å": 16.1}}}, "run_times": ["search of many r²SCAN relaxations, four at a time, in the small cell, 10 runs (80 to 81 atoms): 497 to 1,168 s each on 16 vCPUs (AMD EPYC).", "r²SCAN relaxation, in the main cell, 55 runs: 32 to 294 s each on 8 vCPUs (AMD EPYC).", "HSE06 band edges, in the primitive cell (10 atoms): 9 s on 32 vCPUs (AMD EPYC).", "r²SCAN band edges, in the primitive cell, 2 runs (10 atoms): 8 to 29 s each on 32 vCPUs (AMD EPYC).", "HSE06 relaxation, in the main cell, 28 runs: 5 to 23 s each on one H100.", "r²SCAN relaxation, in the large cell: 32 s on 32 vCPUs (AMD EPYC).", "r²SCAN relaxation, in the large cell, 4 runs: 5 to 9 s each on one H100.", "PBE0 relaxation, in the main cell, 5 runs: 6 to 9 s each on one H100.", "PBE0 band edges, in the primitive cell (10 atoms): 10 s on 32 vCPUs (AMD EPYC)."]}